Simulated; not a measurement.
{"formula": "Cr4ZnGeC2", "space_group": "P-6m2", "property": "relaxed structure and formation energy", "method": {"name": "r²SCAN", "program": "dft", "known_error": "On magnetic metals in our tests, it missed measured formation enthalpies by 0.08 eV per atom and volumes by 2% on average. Its competing phases and elements may have used any of our builds. Put on one zero, their energies agreed within 0.13 meV per atom in nine of ten, but about one magnetic run in fifty ended in another state."}, "notes": ["A learned potential took the relaxation's first steps, and DFT finished it. No distortion of lower symmetry was looked for, except any that an order of spins or orbitals brings, so the crystal may be unstable against one.", "The hull is built from a list of measured and predicted phases of these elements, in the same method. Most of those were relaxed by a learned potential and then loosely by DFT, which in a few left the potential's cell as it was.", "In our tests the cohesive energies of 22 transition metals missed by 0.4 eV per atom on average, and a compound carries its elements' errors in proportion.", "The states at the Fermi level are averaged over about 0.1 eV.", "A label such as Cr1 counts that element's sites, in the structure's order.", "Our list of phases has no other structure of this formula, so none was compared.", "r²SCAN puts the magnetic metals Cr, Fe and Co too low in energy beside many of their compounds, so one that has been made can seem unstable, most of all where that element is among its competing phases. In our tests, the formation energies of CoSb, Co₂P, Zr₂Co, HfCo₂, FeGe, FeSi and Cr₃Si lay about 0.1 to 0.2 eV per atom above measured ones, but those of Pt's alloys with Cr or Fe (CrPt₃, FePt, FePt₃ and Fe₃Pt) lay about as far below.", "r²SCAN can give a metal moments that are too large, or that the real one lacks, and can choose the wrong order."], "structure": {"cell": {"a": 2.988, "c": 12.426}, "sites": [["Cr", "2g", 0, 0, 0.3383], ["Cr", "2h", "1/3", "2/3", 0.1721], ["Zn", "1a", 0, 0, 0], ["Ge", "1d", "1/3", "2/3", 0.5], ["C", "2i", "2/3", "1/3", 0.2554]], "relaxed_in": "r²SCAN", "before_relaxation": {"source": "a calculated one from the Open Quantum Materials Database", "space_group": "P-6m2", "cell": {"a": 2.885, "c": 12.362}, "sites": [["Cr", "2g", 0, 0, 0.3408], ["Cr", "2h", "1/3", "2/3", 0.1717], ["Zn", "1a", 0, 0, 0], ["Ge", "1d", "1/3", "2/3", 0.5], ["C", "2i", "2/3", "1/3", 0.2535]]}}, "values": {"formation_energy_eV_per_atom": 0.001, "energy_above_hull_meV_per_atom": 47, "cohesive_energy_eV_per_atom": 4.32, "band_gap_eV": 0.0, "states_at_fermi_level_per_eV_per_atom": 0.44, "unenhanced_sommerfeld_coefficient_mJ_per_K2_per_mol_of_atoms": 1.03, "density_g_per_cm3": 6.4, "volume_Å3_per_atom": 12.01, "magnetic_order": "ferrimagnetic", "kind_of_order_is_decided_in_this_method": true, "net_moment_μB_per_formula_unit": 0.58, "dimensions_of_bonding": 3, "is_polar": false, "nearest_neighbours_Å": {"Cr–C": 2.01, "Cr–Ge": 2.65, "Cr–Zn": 2.75}, "neighbours": {"Cr1": "3 C at 2.01 Å, 3 Ge at 2.65 Å and 9 Cr (3 at 2.69 and 6 at 2.99 Å)", "Cr2": "3 C at 2.01 Å, 9 Cr (3 at 2.69 and 6 at 2.99 Å) and 3 Zn at 2.75 Å", "Zn": "6 Cr at 2.75 Å and 6 Zn at 2.99 Å [anticuboctahedron]", "Ge": "6 Cr at 2.65 Å and 6 Ge at 2.99 Å [anticuboctahedron]", "C": "6 Cr at 2.01 Å [CCr₆ octahedron, angles 84 to 96°]"}, "lowest_mixture_of_other_formulas": [{"formula": "Cr3GeC", "space_group": "Cmcm", "share_of_atoms": 0.625, "formation_energy_eV_per_atom": -0.04, "structure_is_from": "the Materials Project"}, {"formula": "CrZn2", "space_group": "P6_3/mmc", "share_of_atoms": 0.188, "formation_energy_eV_per_atom": -0.114, "structure_is_by_analogy": true}, {"formula": "Cr3C2", "space_group": "Pnma", "share_of_atoms": 0.104, "formation_energy_eV_per_atom": -0.004, "structure_is_from": "the Materials Project"}, {"formula": "C", "share_of_atoms": 0.083}], "energy_above_that_mixture_meV_per_atom": 47}, "notes_on_the_results": {"notes": ["Through its 3 C, each Cr shares edges with 3 Cr, and corners with 9 Cr (Cr–C–Cr 96 to 180°). That count leaves out Zn and Ge.", "The formation energy is relative to antiferromagnetic bcc Cr, hcp Zn, diamond Ge and graphite."]}, "run_times": {"relaxation_and_ground_state": ["The learned potential PET-OMat, first guess at the structure, which DFT may not use (8 atoms): 7 s on 4 vCPUs (AMD EPYC).", "r²SCAN single point, 24 runs: from 7 s (8 atoms, 507 k-points, spin-polarised, light settings) to 37 s (8 atoms, 1,156 k-points, spin-polarised) on 4 vCPUs (AMD EPYC), summing to 8.0 min.", "r²SCAN single point, 16 runs (16 atoms, spin-polarised): from 8 s (392 k-points, light settings) to 38 s (480 k-points) on 16 vCPUs (AMD EPYC), summing to 4.8 min.", "r²SCAN relaxation, 12 runs (spin-polarised): from 14 s (8 atoms, 507 k-points, 7 steps) to 43 s (16 atoms, 240 k-points, 10 steps) on 16 vCPUs (AMD EPYC), summing to 5.1 min.", "r²SCAN single point with band energies (8 atoms, 1,156 k-points, bands at 216 k-points, spin-polarised): 18 s on 16 vCPUs (AMD EPYC).", "Together these used 3.3 vCPU-hours."]}}